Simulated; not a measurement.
{"formula": "Nd2Be2SiO7", "space_group": "P-42_1m", "property": "Bader charges", "method": {"name": "r²SCAN, with Bader's analysis of the density", "program": "our DFT code", "known_error": "In our tests on ten compounds of lanthanides with 4f in the core, our DFT code's charge on the lanthanide was 0.03 to 0.08 e higher than VASP's, and no other element's differed by more."}, "notes": ["Sites are numbered by element in the order of the structure's list, and are given only where an element's atoms differ by 0.05 e or more.", "A Bader charge is not an oxidation state: in a salt it's usually smaller, and in an alloy it also counts how the atoms share the space.", "Our own script averages the atoms' charges, and gives any maximum of the density on a bond between two like atoms of a non-metal or metalloid to those atoms.", "The remaining notes are on the crystal's structure and ground state.", "Nd is calculated as trivalent, with its 4f electrons held in the core, so their moment and levels are left out. Its PAW file is pslibrary's, regenerated with an added f projector that was set by agreement with VASP.", "The gap in r²SCAN is usually too narrow, but the 4f levels that are left out, above all Pr's and Tb's, can really lie inside a wide gap, and make the real one narrower still."], "values": {"mean_charges_e": {"Nd": 2.25, "Be": 1.76, "Si": 3.31, "O": -1.62}, "charges_of_unlike_sites_e": {"O1": -1.61, "O2": -1.54, "O3": -1.66}, "mean_basin_volumes_Å3": {"Nd": 16.0, "Be": 1.4, "Si": 2.8, "O": 14.1}}, "structure": {"cell": {"a": 7.471, "c": 4.872}, "sites": [["Nd", "4e", 0.1604, 0.6604, 0.494], ["Be", "4e", 0.365, 0.865, 0.0359], ["Si", "2a", 0, 0, 0], ["O", "2c", 0, 0.5, 0.8312], ["O", "4e", 0.3592, 0.8592, 0.7128], ["O", "8f", 0.0766, 0.1641, 0.8103]], "relaxed_in": "r²SCAN", "starting_structure": "a measured one from the Crystallography Open Database"}, "ground_state": {"method": "r²SCAN", "program": "our DFT code", "energy_above_hull_meV_per_atom": 0, "magnetic_order_without_4f_moments": "none"}, "run_times": {"this_property": ["Our DFT code, r²SCAN single point with Bader charges (24 atoms, 144 k-points): 44 s on 4 vCPUs (AMD EPYC)."]}}